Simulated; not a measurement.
{"formula": "CsPbI3", "space_group": "Pnma", "property": "band gap", "method": {"name": "HSE06, without phonons or spin–orbit coupling, but for the values that name the coupling", "program": "dft", "known_error": "In our tests on 56 compounds of Tl, Pb or Bi, HSE06 without spin–orbit coupling missed the measured gap by 0.5 eV on average, and was usually too wide."}, "notes": ["HSE06's band edges were sought on its k-mesh, at points where the ground state's bands lie at or near their edges, and where its own levels pointed to a narrower gap. So a place that symmetry doesn't fix is usually taken from those bands, and is only rough.", "The change that spin–orbit coupling makes to the gap is from HSE06 made self-consistent with it.", "HSE06's band edges weren't searched for again with the coupling, so its gap with that may really be narrower.", "If this is a halide perovskite, its gap with the coupling is far too narrow: in our tests by 0.5 eV with germanium, and in static cubic cells by 1.1 to 2.1 with tin and 1.5 with lead.", "Coordinates of k are in the reciprocal axes of the conventional cell."], "caution": "The crystal's structure or ground state is in some doubt; see the notes after the results.", "values": {"band_gap_eV": 3.2, "gap_type": "indirect", "valence_top_at": "near k = (0, 0.17, 0)", "conduction_bottom_at": "zone-boundary point k = (0.5, 0, 0.5)", "least_direct_gap_eV": 3.25, "least_direct_gap_at": "near k = (0.39, 0, 0)", "band_gap_with_spin_orbit_eV": 2.5, "least_direct_gap_with_spin_orbit_eV": 2.53}, "structure": {"cell": {"a": 10.448, "b": 4.789, "c": 17.746}, "sites": [["Cs", "4c", 0.0836, 0.25, 0.1715], ["Pb", "4c", 0.3396, 0.25, 0.9391], ["I", "4c", 0.1999, 0.25, 0.7862], ["I", "4c", 0.3385, 0.25, 0.5022], ["I", "4c", 0.4669, 0.25, 0.1142]], "relaxed_in": "r²SCAN+rVV10", "starting_structure": "a measured one from the Crystallography Open Database"}, "ground_state": {"method": "r²SCAN+rVV10", "program": "dft", "energy_above_hull_meV_per_atom": 0, "band_gap_eV": 2.82, "band_gap_with_spin_orbit_eV": 2.14, "magnetic_order": "none"}, "notes_on_the_results": {"notes": ["The remaining notes are on the crystal's structure and ground state.", "Another structure of this formula, a measured one (COD 4127359) in space group Pnma too but with its atoms arranged differently, lies 26 meV per atom above the crystal.", "The ground state's band edges weren't searched for again with spin–orbit coupling, so its gap with that may be too wide."]}, "run_times": {"this_property": ["HSE06 single point with band energies (20 atoms, 10 k-points, bands at 9 k-points): 33 s on 32 vCPUs (AMD EPYC).", "HSE06 single point with band energies (20 atoms, 6 k-points, bands at 3 k-points): 26 s on 32 vCPUs (AMD EPYC).", "HSE06+SOC single point with band energies (20 atoms, 6 k-points, bands at 3 k-points): 2.4 min on 32 vCPUs (AMD EPYC).", "Together these used 1.8 vCPU-hours."]}}